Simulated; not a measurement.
{"fragment": "SiH3Br", "formula": "SiH3Br", "face": "Mo(110)", "about": "Part of a network of reactions for the thermal atomic layer deposition of Mo on itself. The slab was cut from the crystal at rev-vdW-DF2's lattice (a = 3.149 Å), and is 6.7 Å thick, with its lowest 50% of atoms held. In rev-vdW-DF2's tests of this slab with Cl, CO and an adatom, a finer k-mesh than the energies' moved an energy of adsorption by up to 0.03 eV (1.5%), a wider cell (where the site was the same) by 0.02 eV (0.8%), and more held layers by 0.02 eV (0.9%), where the percentages are of those energies' mean size. ", "method": "Plane-wave PAW DFT. rev-vdW-DF2 made the structures and vibrations, from starts that learned potentials proposed, and r²SCAN+rVV10, optB88-vdW and RPBE are single points on those structures. optB88-vdW is close kin to rev-vdW-DF2, so their agreement shows little, and RPBE has no dispersion, so it binds large fragments too weakly. A star marks what is adsorbed. Each fragment is alone in its cell on a clean face, where a film that grows is crowded and rough. Energies are electronic, with no zero-point energy unless they say so. The slab is Mo64, with its lowest 32 atoms held, in a cell of 1.12 nm² by 27.5 Å, with a dipole correction. Its k-mesh is 2×2 shifted for structures and 3×3 for energies, which are extrapolated from a Gaussian smearing of 0.2 eV. Each energy had a search for lower electronic states. rev-vdW-DF2's also tested for a magnet, and the other methods have spin only where it found one. Free molecules and solids were relaxed in rev-vdW-DF2 too, in cells and meshes of their own, and each method has one cutoff for them and the slab. Atoms count as bonded within 1.22 times the sum of their covalent radii plus 0.1 Å, and hollows of different stacking aren't told apart. Wavenumbers are with the slab held still, so by the reduced mass the stretch of a bond to one of its atoms is too low, by up to about half where that atom is much the lighter.", "search": "The learned potential PET-MAD relaxed 40 starts, which were made by bringing the free molecule down onto the face, so a form that lies behind a barrier isn't among them. It then tried 16 changes to the lowest. Another learned potential relaxed 96 more starts. DFT relaxed 5 of the proposed structures.", "known_errors": ["Against 9 binding energies of H, O and small molecules on Ru, Rh and Ir, derived from measurements, the mean absolute error was 0.33 eV (29% of the mean size) in rev-vdW-DF2, 0.49 (43%) in r²SCAN+rVV10, 0.33 (29%) in optB88-vdW and 0.29 (25%) in RPBE. In rev-vdW-DF2, all of them were too strong. RPBE's error is mostly that of NH₃ and two alkanes, which it binds too weakly or not at all. In rev-vdW-DF2, 7 differences between them of over 0.2 eV (0.61 on average) were 25% off, and 100% had the right sign. So rev-vdW-DF2 missed our pass mark (0.2 eV and 25%, with differences under 50% off and 85% right in sign). Trends between faces are barely tested. No measured case had a halogen, a precursor or a large ligand, or was on Mo or a compound.", "A random 75 early fragments were searched again, about three times as hard and from another seed. In rev-vdW-DF2 that found a state over 0.1 eV lower (3% of a mean formation energy) in 6 of them, by at most 0.8 eV. The larger ones among them had had about 50 to 65 starts on PET-MAD, where later ones have 112."], "first_starts_that_became_something_else_on_PET-MAD": {"SiH* + Br* + 2 H*": 18, "SiH2* + Br* + H*": 14, "SiH2Br* + H*": 3, "SiBr* + 3 H*": 3, "others": 1}, "adsorption_energy_eV": {"reaction": "SiH3Br(g) → SiH3Br*", "rev-vdW-DF2": -2.55, "r²SCAN+rVV10": -2.87, "optB88-vdW": -2.37, "RPBE": -1.83, "range": "1.04 eV, 43% of their mean size (0.50 eV without RPBE)", "signs": "agree"}, "formation_energy_eV": {"reaction": "SiH4(g) + HBr(g) → SiH3Br* + H2(g)", "rev-vdW-DF2": -3.28, "r²SCAN+rVV10": -3.65, "optB88-vdW": -3.13, "RPBE": -2.51, "range": "1.14 eV, 36% of their mean size (0.52 eV without RPBE)", "signs": "agree"}, "desorption": {"about": "Whole, by detailed balance with an ideal gas, assuming that every collision sticks with no barrier, on 15 sites a nm². It may react sooner. The adsorbate's atoms vibrate harmonically on a rigid slab, with imaginary modes and those under 50 cm⁻¹ raised to that, which understates the entropy of what is loosely bound.", "°C": [200, 300, 400], "rev-vdW-DF2_zero_point_change_on_adsorbing_eV": -0.07, "free_energy_of_adsorption_at_10_Pa_eV": {"rev-vdW-DF2": [-1.37, -1.12, -0.87], "r²SCAN+rVV10": [-1.7, -1.44, -1.19], "optB88-vdW": [-1.19, -0.94, -0.69], "RPBE": [-0.65, -0.4, -0.15]}, "log10_rate_constant_per_s": {"rev-vdW-DF2": [-10.7, -6.0, -2.7], "r²SCAN+rVV10": [-14.2, -8.9, -5.1], "optB88-vdW": [-8.8, -4.4, -1.4], "RPBE": [-3.1, 0.3, 2.7], "range": [11.1, 9.2, 7.8], "range_without_RPBE": [5.4, 4.5, 3.7]}}, "in_rev-vdW-DF2": {"bonded": "Si to 3 Mo; H to 1 Mo (×3)", "bonds_to_the_slab_Å": {"Si1–Mo(s)": [2.5, 2.5, 2.61], "H2–Mo(s)": [1.87], "H3–Mo(s)": [1.82], "H4–Mo(s)": [1.82]}, "own_bonds_Å": {"Si1–H2": 1.7, "Si1–H3": 1.76, "Si1–H4": 1.76, "Si1–Br5": 2.24}, "bader_charge_e": -0.71, "bader_charges_e": {"Si1": 1.41, "H2": -0.54, "H3": -0.47, "H4": -0.47, "Br5": -0.64}, "work_function_eV": {"clean": 4.84, "with_it": 4.98}, "d_band_centre_of_the_bonded_atoms_when_clean_eV": -0.21, "largest_move_of_a_slab_atom_Å": 0.12, "wavenumbers_cm-1": "27 39 141 215 227 305 338 484 612 861 931 1103 1400 1548 1558", "structure_Å": "Si1 0.00 0.00 1.89; H2 1.38 -0.98 1.91; H3 -1.08 -1.39 1.80; H4 0.96 1.48 1.80; Br5 -0.25 0.18 4.11; Mo(s) -1.35 -1.01 0.05; Mo(s) 1.51 -1.07 0.04; Mo(s) 0.50 1.61 0.05"}, "doubts": ["Some of these results are doubtful; see the notes after them."], "notes_on_the_results": {"doubts": ["In DFT 4 of its 5 starts didn't stay whole, and the lowest of those became SiH2* + Br* + H*, so this minimum may be a high and short-lived one, whose energy is no guide to how strongly the face binds it."]}, "run_times": ["a search for a fragment's poses with the learned potential PET-MAD (69 atoms): 122 s on 16 vCPUs (AMD EPYC).", "relaxations with a learned potential, and not DFT (69 atoms): 20 s on one shared H100.", "rev-vdW-DF2 relaxation of a slab, 6 runs (64 to 69 atoms): 29 to 480 s each on 16 vCPUs (AMD EPYC, Intel Xeon).", "rev-vdW-DF2 single point on a slab, with a search for lower electronic states, 3 runs (64 to 69 atoms): 26 to 284 s each on 16 vCPUs (AMD EPYC).", "r²SCAN+rVV10 single point on a slab, with a search for lower electronic states, 2 runs (64 to 69 atoms): 130 to 193 s each on 16 vCPUs (AMD EPYC, Intel Xeon).", "optB88-vdW single point on a slab, with a search for lower electronic states, 2 runs (64 to 69 atoms): 46 to 62 s each on 16 vCPUs (AMD EPYC).", "RPBE single point on a slab, with a search for lower electronic states, 2 runs (64 to 69 atoms): 35 to 49 s each on 16 vCPUs (AMD EPYC).", "rev-vdW-DF2 force constants of an adsorbate by finite differences in the DFT code (69 atoms): 409 s on 16 vCPUs (AMD EPYC)."]}